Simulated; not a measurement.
{"formula": "NbVO4", "space_group": "I4_1md", "property": "Bader charges", "method": {"name": "r²SCAN+U (U = 1 eV on V), with Bader's analysis of the density", "program": "our DFT code", "known_error": "In our tests on over 100 crystals, our DFT code's and VASP's mean charges of an element differed by 0.01 e in the median, and by about 0.3 e at most, in perchlorates, where our DFT code's match a calculation with all the electrons."}, "notes": ["A Bader charge is not an oxidation state: in a salt it's usually smaller, and in an alloy it also counts how the atoms share the space.", "Our own script averages the atoms' charges, and gives any maximum of the density on a bond between two like atoms of a non-metal or metalloid to those atoms.", "The remaining notes are on the crystal's structure and ground state.", "In our tests on oxides, the gap in r²SCAN with a U missed measured ones by 0.5 eV on average, and was about as often too wide as too narrow.", "r²SCAN+U can choose the wrong magnetic order, or give one to a crystal that really has none."], "caution": "The crystal's structure or ground state is in some doubt; see the notes after the results.", "structure": {"cell": {"a": 6.623, "c": 6.069}, "sites": [["Nb", "4a", 0, 0, 0], ["V", "4a", 0, 0, 0.4876], ["O", "8b", 0, 0.2984, 0.4789], ["O", "8b", 0, 0.3019, 0.99]], "relaxed_in": "r²SCAN+U (U = 1 eV on V)", "starting_structure": "a guess, made by putting other elements into another crystal's structure, and relaxing or resizing it with learned potentials"}, "values": {"mean_charges_e": {"Nb": 2.9, "V": 2.0, "O": -1.23}, "mean_basin_volumes_Å3": {"Nb": 8.9, "V": 7.9, "O": 12.4}}, "ground_state": {"method": "r²SCAN+U", "program": "our DFT code", "energy_above_hull_meV_per_atom": 5, "magnetic_order": "ferromagnetic"}, "notes_on_the_results": {"notes": ["The remaining notes are on the crystal's structure and ground state.", "The crystal lies 5 meV per atom above another structure of this formula, one from OQMD in space group C2/m."]}, "run_times": {"this_property": ["Our DFT code, r²SCAN+U single point with Bader charges (12 atoms, 360 k-points, spin-polarised): 38 s on 4 vCPUs (AMD EPYC)."]}}